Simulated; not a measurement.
{"formula": "Cu2Zn0.75Mg0.25SiSe4", "space_group": "Pmn2_1", "property": "random alloy", "of": {"alloy": "Cu2Zn1-xMgxSiSe4", "x": 0.25}, "method": {"name": "r²SCAN on a special quasirandom cell of 96 atoms, at 0 K and without the entropy of mixing; the gap is HSE06's without spin–orbit coupling, self-consistent on one k-point, plus what a dense mesh adds in the end members, and with degenerate band edges averaged", "program": "The DFT code, and icet 4.0 for the arrangement", "known_error": "In our tests on 80 compounds of Cu or Ag, HSE06 missed the measured gap by 0.35 eV on average, and was usually too narrow."}, "notes": ["The gap with spin–orbit coupling is HSE06's, less the 0.02 eV that the coupling takes from the end members' gaps in r²SCAN, in proportion.", "In our tests two codes' mixing energies differed by up to 1.3 meV per atom, which here would be 0.06 eV in the interaction parameter.", "The cell holds only 3 Mg atoms, so it is a rough stand-in for a random alloy, above all for the bowing.", "The distances are means over each shared site's 4 nearest atoms.", "The formation energy is relative to fcc Cu, hcp Mg, hcp Zn, diamond Si and trigonal Se."], "values": {"band_gap_eV": 1.77, "band_gap_with_spin_orbit_eV": 1.75, "gap_type": "direct", "valence_top_at": "Γ", "conduction_bottom_at": "Γ", "bowing_at_this_x_eV": 0.11, "end_members_gaps_in_this_structure_eV": {"Cu2ZnSiSe4": 1.68, "Cu2MgSiSe4": 2.1}, "mixing_energy_meV_per_atom": 0.7, "interaction_parameter_eV_per_shared_site": 0.028, "formation_energy_eV_per_atom": -0.526, "density_g_per_cm3": 5.12, "volume_Å3_per_atom": 21.34, "volume_above_vegards_law_percent": 0.0, "mean_nearest_neighbour_distances_Å": {"Zn–Se": 2.48, "Mg–Se": 2.58}}, "structure": {"cell": {"a": 7.792, "b": 6.774, "c": 6.467}, "sites": [["Cu", "4b", 0.2477, 0.1741, 0], [{"Zn": 0.75, "Mg": 0.25}, "2a", 0, 0.3475, 0.4895], ["Si", "2a", 0, 0.6707, 0.9904], ["Se", "2a", 0, 0.3503, 0.8762], ["Se", "2a", 0, 0.6849, 0.3465], ["Se", "4b", 0.2377, 0.8381, 0.8698]], "relaxed_in": "r²SCAN", "starting_structure": "one between the relaxed Cu2ZnSiSe4 and Cu2MgSiSe4, both begun in the structure of Cu2ZnSiSe4, which is a calculated one from the Materials Project"}, "ground_state": {"method": "r²SCAN", "program": "dft", "energy_above_hull_meV_per_atom": 7}, "notes_on_the_results": {"notes": ["Among measured and predicted phases the hull is of Cu3SiSe4 (I-42m), ZnSe (F-43m), Mg2SiSe4 (Pnma), SiSe2 (P2_1/c) and Cu4Si (P2_13), and lies 6 meV per atom below the end members in this structure, from which the mixing energy is taken.", "The structure is the supercell's average, in Cu2ZnSiSe4's symmetry, and the atoms lie up to 0.10 Å from its sites. A learned potential took the relaxation's first steps, and DFT finished it.", "The SiSe₂ on the hull lies 9 meV per atom below a measured form, which is in space group Ibam (COD 2107125)."]}, "run_times": {"this_property": ["r²SCAN single point, 3 runs (16 atoms): from 18 s (128 k-points) to 59 s (120 k-points) on 4 vCPUs, summing to 1.7 min.", "r²SCAN relaxation (16 atoms, 54 k-points, 5 steps): 54 s on 4 vCPUs (Intel Xeon 6975P-C).", "r²SCAN single point with band energies (16 atoms, 72 k-points, bands at 92 k-points): 1.9 min on 4 vCPUs (Intel Xeon 6975P-C).", "r²SCAN single point with band energies (16 atoms, 72 k-points, bands at 4 k-points): 8 s on 16 vCPUs (AMD EPYC).", "The learned potential PET-MAD, first guess at the structure, which DFT may not use (16 atoms): 51 s on 4 vCPUs (AMD EPYC).", "r²SCAN single point, 4 runs (16 atoms): from 33 s (48 k-points) to 39 s (120 k-points) on 4 vCPUs (AMD EPYC), summing to 2.4 min.", "r²SCAN relaxation (16 atoms, 36 k-points, 5 steps): 27 s on 4 vCPUs (AMD EPYC).", "r²SCAN relaxation (96 atoms, 2×2×2 k-mesh, 4 steps): 2.5 min on 16 vCPUs (AMD EPYC).", "r²SCAN single point with band energies, 2 runs: 24 s (16 atoms, 36 k-points, bands at 66 k-points) and 30 s (96 atoms, 1 k-point, bands at 2 k-points) on 16 vCPUs.", "r²SCAN single point with band energies, 3 runs (16 atoms): from 14 s (6 k-points, bands at 3 k-points) to 16 s (36 k-points, bands at 4 k-points) on 4 vCPUs (AMD EPYC), summing to 44 s.", "The learned potential PET-MAD, relaxations of the shaken end members, with the choice of their supercell (96 atoms): 58 s on 4 vCPUs (AMD EPYC).", "HSE06 single point with band energies, 4 runs (16 atoms, bands at 3 k-points): from 31 s (6 k-points) to 47 s (54 k-points) on 16 vCPUs (AMD EPYC), summing to 2.6 min.", "icet and the learned potential PET-MAD, search for a special quasirandom structure, and its relaxation to start DFT from (96 atoms): 41 s on 4 vCPUs (AMD EPYC).", "r²SCAN+SOC single point with band energies, 2 runs (16 atoms, 6 k-points, bands at 3 k-points): 38 to 39 s each on 4 vCPUs (AMD EPYC).", "HSE06 single point with unfolded bands (96 atoms, 1 k-point, bands at 2 k-points): 25 min on 32 vCPUs (AMD EPYC).", "Together these used 16 vCPU-hours.", "Its runs, timed or not, include those on its pure end members."]}}